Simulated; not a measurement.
{"step": "PH* → H* + P*", "face": "θ-CuAl₂(001)", "about": "Part of a network of reactions for the thermal atomic layer deposition of CuAl2 on itself. The slab was cut from the crystal at rev-vdW-DF2's lattice (a = 6.044, c = 4.870 Å), and is 7.1 Å thick, with its lowest 55% of atoms held and Al outermost. In rev-vdW-DF2 it had the lowest surface energy of 29 endings of 9 low-index faces that aren't polar, each in its smallest cell, at chemical potentials midway between those of the film's equilibria with its two neighbouring solids. In rev-vdW-DF2's tests of this slab with Cl, CO and an adatom, a finer k-mesh than the energies' moved an energy of adsorption by up to 0.07 eV (5.8%), a wider cell (where the site was the same) by 0.02 eV (1.8%), and more held layers by 0.10 eV (8.0%), where the percentages are of those energies' mean size. The film is taken to be this form of the crystal, though it may grow in another, or be amorphous.", "method": "Plane-wave PAW DFT in our DFT code. rev-vdW-DF2 made the structures and vibrations, from starts that learned potentials proposed, and r²SCAN+rVV10, optB88-vdW and RPBE are single points on those structures. optB88-vdW is close kin to rev-vdW-DF2, so their agreement shows little, and RPBE has no dispersion, so it binds large fragments too weakly. A star marks what is adsorbed. Each fragment is alone in its cell on a clean face, where a film that grows is crowded and rough. Energies are electronic, with no zero-point energy unless they say so. The slab is Al64Cu24, with its lowest 48 atoms held, in a cell of 1.46 nm² by 22.5 Å, with a dipole correction. Its k-mesh is 3×3 for structures and 3×3 for energies, which are extrapolated from a Gaussian smearing of 0.2 eV. Each energy had a search for lower electronic states. rev-vdW-DF2's also tested for a magnet, and the other methods have spin only where it found one. Wavenumbers are with the slab held still, so by the reduced mass the stretch of a bond to one of its atoms is too low, by up to about half where that atom is much the lighter. Reactants and products are each at their lowest found, and apart, from runs that aren't among those timed here. Atoms count as bonded within 1.22 times the sum of their covalent radii plus 0.1 Å, and hollows of different stacking aren't told apart.", "search": "The learned potential PET-MAD began 18 scans and 40 guesses with the bonds half made, and refined the lowest, which it also tried at 24 other places. Another learned potential climbed from 32 copies of the lowest tops. DFT tried 1 of the lowest paths, and a lower one may exist. Moves between sites and conformers are taken to be faster than the step. One calculator jumped between all these structures, which is the likely cause of any warning on its trajectory's energy.", "known_errors": ["Against 15 barriers of small molecules on Ru, Rh, Ir and NiAl, derived from measurements (three are those of functionals that match molecular beams, one of them RPBE), the mean absolute error was 0.41 eV (46% of the mean size) in rev-vdW-DF2, 0.50 (55%) in r²SCAN+rVV10, 0.35 (39%) in optB88-vdW and 0.16 (18%) in RPBE. On average rev-vdW-DF2 put the 7 from the gas 0.56 eV (77%) too low, the 5 splittings on the surface 0.29 eV (31%) too low and the 3 recombinations 0.28 eV (22%) too high. In rev-vdW-DF2, 29 differences between them of over 0.2 eV (0.87 on average) were 58% off, and 86% had the right sign. So rev-vdW-DF2 missed our pass mark (0.2 eV and 25%, with differences under 50% off and 85% right in sign). RPBE met it. Trends between faces are barely tested. No measured case had a halogen, a precursor or a large ligand, or was on Mo or a silicide.", "A random 162 steps were searched again on PET-MAD alone, about three times as hard and from another seed. In rev-vdW-DF2 its top was over 0.1 eV lower (about 14% of a typical barrier) in 24, and that much higher in 11. Only 10 of the lower ones were converged saddles that lead to the products, and those were at most 0.5 eV lower.", "As a test of the program alone, VASP made r²SCAN+rVV10 single points on the same structures for 1099 steps of smaller fragments without spin. Its barriers differed from our DFT code's by a mean 0.004 eV (0.6% of their mean size), and by at most 0.03."], "outcome": "The top is a saddle that was converged on DFT's forces, with a negative curvature along its mode. DFT relaxations from its two sides gave the structures before and after it. Those could stop at 0.05 eV/Å, so either may be a shelf and no true minimum.", "top_above_the_reactants_eV": {"rev-vdW-DF2": 0.33, "r²SCAN+rVV10": 0.51, "optB88-vdW": 0.33, "RPBE": 0.34, "range": "0.18 eV, 48% of their mean size (0.18 eV without RPBE)"}, "reaction_energy_eV": {"rev-vdW-DF2": -0.35, "r²SCAN+rVV10": -0.24, "optB88-vdW": -0.42, "RPBE": -0.4, "range": "0.18 eV, 51% of their mean size (0.18 eV without RPBE)", "signs": "agree"}, "rates": {"about": "By transition-state theory, at kT/h over the highest in free energy of the top and the two sides, with no tunnelling, diffusion or count of equivalent paths. Where two fragments meet, a constant is per site, and is to be multiplied by both coverages. The adsorbate's atoms vibrate harmonically on a rigid slab, with imaginary modes and those under 50 cm⁻¹ raised to that, which understates the entropy of what is loosely bound.", "°C": [200, 300, 400], "forward": {"rev-vdW-DF2_zero_point_change_to_the_top_eV": -0.1, "rev-vdW-DF2_prefactor_over_the_top_at_300_°C_per_s": "6.3e+12", "log10_rate_constant_per_s": {"rev-vdW-DF2": [10.3, 10.8, 11.1], "r²SCAN+rVV10": [8.4, 9.2, 9.7], "optB88-vdW": [10.3, 10.8, 11.1], "RPBE": [10.2, 10.7, 11.0], "range": [1.9, 1.6, 1.4], "range_without_RPBE": [1.9, 1.6, 1.4]}}, "backward": {"rev-vdW-DF2_zero_point_change_to_the_top_eV": -0.07, "rev-vdW-DF2_prefactor_over_the_top_at_300_°C_per_s": "7.0e+12", "log10_rate_constant_per_s": {"rev-vdW-DF2": [6.3, 7.5, 8.3], "r²SCAN+rVV10": [5.5, 6.8, 7.8], "optB88-vdW": [5.5, 6.8, 7.8], "RPBE": [5.6, 6.9, 7.8], "range": [0.8, 0.7, 0.5], "range_without_RPBE": [0.8, 0.7, 0.5]}}}, "in_rev-vdW-DF2": {"apart": {"PH*": "P to 3 Al", "H*": "H to 1 Al", "P*": "P to 3 Al"}, "along_the_path": {"before": {"eV_against_the_top_on_the_structures_mesh": -0.3, "parting_P1–H2_Å": 1.45, "bonded": "P to 2 Al"}, "top": {"eV_against_the_top_on_the_structures_mesh": 0.0, "parting_P1–H2_Å": 1.77, "bonded": "P to 3 Al; H to 1 Al"}, "after": {"eV_against_the_top_on_the_structures_mesh": -0.56, "parting_P1–H2_Å": 3.08, "bonded": "P to 3 Al; H to 1 Al"}}, "at_the_top": {"bonds_to_the_slab_Å": {"P1–Al(s)": [2.34, 2.34, 2.84], "H2–Al(s)": [1.83]}, "own_bonds_Å": {"P1–H2": 1.77}, "bader_charge_e": -1.77, "bader_charges_e": {"P1": -1.3, "H2": -0.47}, "work_function_eV": {"clean": 4.06, "with_it": 4.32}, "largest_move_of_a_slab_atom_Å": 0.48, "wavenumbers_cm-1": "529i 201 249 317 554 880", "structure_Å": "P1 0.00 0.00 1.79; H2 -1.25 -1.25 1.70; Al(s) 0.99 -1.20 0.05; Al(s) 1.73 1.73 0.34; Al(s) -1.21 1.00 0.06; Al(s) -2.08 -2.08 0.29"}}, "run_times": ["a search for a fragment's poses with the learned potential PET-MAD (90 atoms): 176 s on 16 vCPUs (AMD EPYC).", "a search for a step's saddles with the learned potential PET-MAD (90 atoms): 425 s on 16 vCPUs (AMD EPYC).", "rev-vdW-DF2 search for a saddle and its ends in our DFT code, with the learned potential PET-MAD choosing the steps (90 atoms): 580 s on 16 vCPUs (AMD EPYC).", "rev-vdW-DF2 relaxation of a slab in our DFT code (88 atoms): 45 s on 16 vCPUs (AMD EPYC).", "rev-vdW-DF2 single point on a slab in our DFT code, with a search for lower electronic states, 3 runs (88 to 90 atoms): 23 to 230 s each on 16 vCPUs (AMD EPYC).", "r²SCAN+rVV10 single point on a slab in our DFT code, with a search for lower electronic states, 2 runs (88 to 90 atoms): 96 to 175 s each on 16 vCPUs (AMD EPYC).", "optB88-vdW single point on a slab in our DFT code, with a search for lower electronic states, 2 runs (88 to 90 atoms): 29 to 43 s each on 16 vCPUs (AMD EPYC).", "RPBE single point on a slab in our DFT code, with a search for lower electronic states, 2 runs (88 to 90 atoms): 28 to 39 s each on 16 vCPUs (AMD EPYC).", "searches for saddles and their ends with a learned potential, and not DFT (90 atoms): 16 s on one shared H100.", "rev-vdW-DF2 force constants of an adsorbate by finite differences in our DFT code (90 atoms): 242 s on 16 vCPUs (AMD EPYC)."]}